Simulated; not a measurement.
{"formula": "SrSiO3", "space_group": "P2_1/c", "property": "surface energy and band edges", "of": {"face": "(0 0 1)", "termination": "O, with SrO at 0.88 Å beneath it as cut"}, "method": {"name": "r²SCAN on a slab, with HSE06 for the band edges that are marked so", "program": "dft", "known_error": "In our tests on ten faces, ionisation energies were on average 0.4 eV off in HSE06 and 0.8 in r²SCAN, and up to 1.1 and 1.7 too low (MgO), and seven faces' affinities 0.3 and 0.4 eV off on average, and up to 0.9 and 1.2; the surface energy is untested."}, "notes": ["The band edges are the crystal's own, and leave out the face's states in the gap.", "The cut breaks 17.6 Sr–O (2.44 to 2.77 Å) bonds per nm², for the two new faces together.", "The slab is bare and stoichiometric. A learned potential (PET-OMat) chose its cut and starting positions, from which r²SCAN relaxed it, with its middle held. A reconstruction may have been missed.", "The remaining notes are on the crystal's structure and ground state.", "The measured crystal that matches it was made under high pressure, and may be only metastable at normal pressure.", "A real form can lie above another if it is made at high pressure or temperature. DFT can also misrank two forms, as r²SCAN puts rutile above anatase, and hcp Co above bcc.", "The gap in r²SCAN is typically 20 to 30% too narrow, by our tests."], "caution": "Some of these results are doubtful; see the notes after them.", "structure": {"cell": {"a": 7.476, "b": 6.079, "c": 13.487, "beta": 117}, "sites": [["Sr", "4e", 0.2151, 0.0994, 0.1256], ["Sr", "4e", 0.2565, 0.5907, 0.3404], ["Si", "4e", 0.1586, 0.0881, 0.4081], ["Si", "4e", 0.4505, 0.6498, 0.1183], ["O", "4e", 0.0122, 0.6163, 0.8529], ["O", "4e", 0.0564, 0.176, 0.8997], ["O", "4e", 0.3072, 0.0898, 0.3441], ["O", "4e", 0.318, 0.0596, 0.5422], ["O", "4e", 0.3979, 0.629, 0.5471], ["O", "4e", 0.4333, 0.6737, 0.2312]], "relaxed_in": "r²SCAN", "starting_structure": "a measured one from the Crystallography Open Database", "slab": {"atoms": 80, "thickness_A": 24.0, "surface_cell": {"a": 6.08, "b": 7.48, "gamma": 90.0}}}, "values": {"surface_energy_J_per_m2": 0.9, "ionisation_energy_eV": 6.72, "electron_affinity_eV": 1.24, "ionisation_energy_hse06_eV": 7.51, "electron_affinity_hse06_eV": 1.0, "gap_at_face_eV": 4.38, "filled_surface_states_above_valence_top_eV": 0.77, "empty_surface_states_below_conduction_bottom_eV": 0.32, "tensile_surface_stress_averaged_over_directions_N_per_m": 1.0, "outer_atoms_move_out_from_slab_middle_A": {"O": -0.04}}, "ground_state": {"method": "r²SCAN", "program": "dft", "energy_above_hull_meV_per_atom": 26, "magnetic_order": "none"}, "notes_on_the_results": {"notes": ["Another cut of this face, which the learned potential puts about as low or lower, wasn't calculated to the end or failed a check.", "The remaining notes are on the crystal's structure and ground state.", "The crystal lies 26 meV per atom above another structure of this formula, a measured one (COD 2006166) in space group C2/c."]}, "run_times": {"this_property": ["The learned potential PET-OMat, first guess at the structure, which DFT may not use (40 atoms): 17 s on 4 vCPUs (AMD EPYC).", "The learned potential PET-OMat, screening and relaxations of candidate slabs, 4 runs: from 2.6 min (at most 128 atoms, 1 face) to 20 min (at most 128 atoms, 13 faces) on 16 vCPUs (AMD EPYC), summing to 37 min.", "r²SCAN relaxation in a fixed cell, 8 runs (cell with vacuum): from 26 s (40 atoms, 9 k-points, 6 steps) to 1.7 min (80 atoms, 9 k-points, 9 steps) on 16 vCPUs (AMD EPYC), summing to 8.8 min.", "r²SCAN single point, 13 runs: from 10 s (40 atoms, 24 k-points) to 84 s (120 atoms, 8 k-points, cell with vacuum) on 16 vCPUs (AMD EPYC), summing to 7.3 min.", "r²SCAN single point (40 atoms, 4 k-points, cell with vacuum): 32 s on 4 vCPUs (AMD EPYC).", "r²SCAN single point with band energies, 4 runs (cell with vacuum): from 94 s (80 atoms, 12 k-points, bands at 16 k-points) to 2.9 min (120 atoms, 8 k-points, bands at 14 k-points) on 16 vCPUs (AMD EPYC), summing to 8.4 min.", "r²SCAN single point with band energies, 2 runs (40 atoms, bands at 1 k-point): 18 s (12 k-points) and 21 s (18 k-points) on 4 vCPUs (AMD EPYC).", "HSE06 single point with band energies (40 atoms, 12 k-points, bands at 1 k-point): 47 s on 16 vCPUs (AMD EPYC).", "HSE06 single point, 3 runs (cell with vacuum): from 7.2 min (40 atoms, 4 k-points) to 62 min (80 atoms, 2 k-points) on 16 vCPUs (AMD EPYC), summing to 81 min.", "Together these used 38 vCPU-hours.", "These runs were for 4 cuts of its faces together."]}}